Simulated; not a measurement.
{"formula": "SrRu2O6", "space_group": "P-31m", "property": "vacancy", "of": {"defect": "O vacancy", "charge": 0}, "method": {"name": "r²SCAN supercell, relaxed in a fixed cell", "program": "dft", "known_error": "In 25 pure metals the vacancy's energy was 0.3 eV from the measured one on average and up to 1.1 eV off, and O's in twelve oxides 0.8 eV and up to 1.9; no alloy or metallic compound was checked, and of magnetic compounds only two oxides, whose O vacancies were 0.3 and 0.9 eV too high."}, "notes": ["It is in an antiferromagnetic supercell of 72 atoms that repeats every 10.4 Å.", "In the compound the chemical potential of O is at most its element's, and wherever it is lower, the vacancy costs less by as much.", "Only the neutral defect was calculated, though in a crystal with a gap a charged one may cost less.", "The remaining notes are on the crystal's structure and ground state.", "r²SCAN can choose the wrong magnetic order, or give one to a crystal that really has none."], "caution": "The crystal's structure or ground state is in some doubt; see the notes after the results.", "values": {"formation_energy_with_its_atom_put_in_its_element_eV": 3.25, "the_same_with_no_atom_moved_eV": 3.56, "element_as": "O₂ molecules", "change_of_net_moment_muB": 0.0}, "structure": {"cell": {"a": 5.216, "c": 5.254}, "sites": [["Sr", "1a", 0, 0, 0], ["Ru", "2d", "1/3", "2/3", 0.5], ["O", "6k", 0.379, 0, 0.2998]], "relaxed_in": "r²SCAN", "starting_structure": "a calculated one from the Materials Project"}, "ground_state": {"method": "r²SCAN", "program": "dft", "energy_above_hull_meV_per_atom": 0, "magnetic_order": "antiferromagnetic"}, "notes_on_the_results": {"notes": ["Relaxing moves the nearest atoms: 2 Ru by 0.05 Å inwards on average.", "The crystal's gap in r²SCAN is 1.07 eV, and the vacancy leaves no level deep in it, and no free electrons or holes. Its filled levels lie up to about 0.1 eV above the valence band, so any electrons that it frees lie there or lower.", "A learned potential (PET-OMat) gave DFT its first guess. It also pushed the atoms around this vacancy to look for other minima, and the lowest that it reached in that way led DFT to the same energy as another starting structure.", "The remaining notes are on the crystal's structure and ground state.", "Without a U, the gap in r²SCAN of a compound with moments on an open d shell can be several times too narrow.", "The ground state leaves out spin–orbit coupling, which is strong on Ru, and can change or remove the moments, and with them the order and any gap."]}, "run_times": {"this_property": ["The learned potential PET-OMat, relaxations of a supercell with a vacancy (71 atoms, 1 defect position): 69 s on 16 vCPUs (AMD EPYC).", "r²SCAN relaxation in a fixed cell, 3 runs (2×2×2 k-mesh, spin-polarised): from 3.9 min (72 atoms, 4 steps) to 8.7 min (71 atoms, 11 steps) on 16 vCPUs (AMD EPYC), summing to 18 min.", "r²SCAN single point, 2 runs (18 atoms, spin-polarised): 11 s (108 k-points) and 14 s (32 k-points) on 4 vCPUs (AMD EPYC).", "r²SCAN single point, 3 runs (71 atoms, spin-polarised): from 70 s (2×2×2 k-mesh) to 6.7 min (3×3×3 k-mesh) on 16 vCPUs (AMD EPYC), summing to 9.1 min.", "Together these used 7.5 vCPU-hours.", "Its runs, timed or not, include those on the perfect crystal, but not any shared ones behind its element's energy."]}}